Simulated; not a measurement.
{"series": "exchange with a surface group, as the face changes (reaction: H₂O(g) + H* → OH* + H₂(g); crystal: InN; cover of the other sites: none; other atom's group: H; at a surface In atom)", "what_changes": "the face", "about": "These values are gathered from the members' own records, and the series may have further members that aren't given here. A pair of members is compared in the methods that have both. The methods disagree on it if two put it in opposite orders, each by more than any stated margin, and it's otherwise too close to tell if one is within that margin. Signs are counted likewise. A percentage is null where the mean size is within the margin. Agreement between methods doesn't show that they're right.", "quantities": [{"quantity": "the largest rise on the whole way from the reactants to the products, any desorption included, in eV", "methods_and_checks": ["Plane-wave PAW DFT on slabs in the DFT code, with no zero-point terms. A learned potential proposed the structures, r²SCAN+rVV10 converged them, and any other method is a single point on those. This sort of step hasn't been checked against measurements. Where 17 of our saddles' energies from the gas were set against experiments, mostly for small molecules on silicon and metals, r²SCAN+rVV10 was off by 0.38 eV on average (70% of their mean size), and too low in 16. On the same structures the error was 0.30 eV (55%) in rev-vdW-DF2, 0.28 eV (51%) in RPBE. RPBE has no dispersion term, so can put a state that dispersion binds, as it does a large adsorbed molecule, far too high. The methods' agreement is therefore also counted without it."], "members": [{"member": "(10-10)", "r²SCAN+rVV10": 0.86, "HSE06-D3(BJ)": 0.98, "rev-vdW-DF2": 0.8, "RPBE": 0.81}, {"member": "(11-20)", "note": "Its own record lists a doubt. It counts from the gas bound at another site. In its lowest product the fragment is on a neighbouring In atom, and the group's own site is bare, so the reaction energy includes any difference between those sites.", "r²SCAN+rVV10": 1.52, "HSE06-D3(BJ)": 1.78, "rev-vdW-DF2": 1.35, "RPBE": 1.31, "ωB97M-V": 1.75}], "agreement": {"margin": 0.03, "all methods but RPBE": {"on_each_member's_sign": {"agree": 2, "disagree": 0}, "on_each_pair's_order": {"agree": 1, "disagree": 0}}, "all methods": {"on_each_member's_sign": {"agree": 2, "disagree": 0}, "on_each_pair's_order": {"agree": 1, "disagree": 0}}, "HSE06-D3(BJ) against r²SCAN+rVV10": {"on_each_member's_sign": {"agree": 2, "disagree": 0}, "on_each_pair's_order": {"agree": 1, "disagree": 0}, "mean_difference": 0.19, "mean_absolute_difference_as_percent_of_the_mean_size": 16.0, "mean_absolute_difference_in_changes_between_members_as_percent_of_their_mean_size": 21.2}, "rev-vdW-DF2 against r²SCAN+rVV10": {"on_each_member's_sign": {"agree": 2, "disagree": 0}, "on_each_pair's_order": {"agree": 1, "disagree": 0}, "mean_difference": -0.115, "mean_absolute_difference_as_percent_of_the_mean_size": 9.7, "mean_absolute_difference_in_changes_between_members_as_percent_of_their_mean_size": 16.7}, "RPBE against r²SCAN+rVV10": {"on_each_member's_sign": {"agree": 2, "disagree": 0}, "on_each_pair's_order": {"agree": 1, "disagree": 0}, "mean_difference": -0.13, "mean_absolute_difference_as_percent_of_the_mean_size": 10.9, "mean_absolute_difference_in_changes_between_members_as_percent_of_their_mean_size": 24.2}}}, {"quantity": "the adsorption energy, in eV", "methods_and_checks": ["Plane-wave PAW DFT on slabs in the DFT code, with no zero-point terms. A learned potential proposed the structures, r²SCAN+rVV10 converged them, and any other method is a single point on those. This sort of step hasn't been checked against measurements. Where 17 of our saddles' energies from the gas were set against experiments, mostly for small molecules on silicon and metals, r²SCAN+rVV10 was off by 0.38 eV on average (70% of their mean size), and too low in 16. On the same structures the error was 0.30 eV (55%) in rev-vdW-DF2, 0.28 eV (51%) in RPBE. RPBE has no dispersion term, so can put a state that dispersion binds, as it does a large adsorbed molecule, far too high. The methods' agreement is therefore also counted without it."], "members": [{"member": "(10-10)", "r²SCAN+rVV10": -0.92, "HSE06-D3(BJ)": -0.87, "rev-vdW-DF2": -0.75, "RPBE": -0.42}, {"member": "(11-20)", "note": "Its own record lists a doubt. In its lowest product the fragment is on a neighbouring In atom, and the group's own site is bare, so the reaction energy includes any difference between those sites.", "r²SCAN+rVV10": -1.54, "HSE06-D3(BJ)": -1.47, "rev-vdW-DF2": -1.37, "RPBE": -0.92, "ωB97M-V": -1.51}], "agreement": {"margin": 0.03, "all methods but RPBE": {"on_each_member's_sign": {"agree": 2, "disagree": 0}, "on_each_pair's_order": {"agree": 1, "disagree": 0}}, "all methods": {"on_each_member's_sign": {"agree": 2, "disagree": 0}, "on_each_pair's_order": {"agree": 1, "disagree": 0}}, "HSE06-D3(BJ) against r²SCAN+rVV10": {"on_each_member's_sign": {"agree": 2, "disagree": 0}, "on_each_pair's_order": {"agree": 1, "disagree": 0}, "mean_difference": 0.06, "mean_absolute_difference_as_percent_of_the_mean_size": 4.9, "mean_absolute_difference_in_changes_between_members_as_percent_of_their_mean_size": 3.2}, "rev-vdW-DF2 against r²SCAN+rVV10": {"on_each_member's_sign": {"agree": 2, "disagree": 0}, "on_each_pair's_order": {"agree": 1, "disagree": 0}, "mean_difference": 0.17, "mean_absolute_difference_as_percent_of_the_mean_size": 13.8, "mean_absolute_difference_in_changes_between_members_as_percent_of_their_mean_size": 0.0}, "RPBE against r²SCAN+rVV10": {"on_each_member's_sign": {"agree": 2, "disagree": 0}, "on_each_pair's_order": {"agree": 1, "disagree": 0}, "mean_difference": 0.56, "mean_absolute_difference_as_percent_of_the_mean_size": 45.5, "mean_absolute_difference_in_changes_between_members_as_percent_of_their_mean_size": 19.4}}}, {"quantity": "the reaction energy, in eV", "methods_and_checks": ["Plane-wave PAW DFT on slabs in the DFT code, with no zero-point terms. A learned potential proposed the structures, r²SCAN+rVV10 converged them, and any other method is a single point on those. This sort of step hasn't been checked against measurements. Where 17 of our saddles' energies from the gas were set against experiments, mostly for small molecules on silicon and metals, r²SCAN+rVV10 was off by 0.38 eV on average (70% of their mean size), and too low in 16. On the same structures the error was 0.30 eV (55%) in rev-vdW-DF2, 0.28 eV (51%) in RPBE. RPBE has no dispersion term, so can put a state that dispersion binds, as it does a large adsorbed molecule, far too high. The methods' agreement is therefore also counted without it."], "members": [{"member": "(10-10)", "r²SCAN+rVV10": -0.4, "HSE06-D3(BJ)": -0.14, "rev-vdW-DF2": -0.34, "RPBE": -0.12}, {"member": "(11-20)", "note": "Its own record lists a doubt. In its lowest product the fragment is on a neighbouring In atom, and the group's own site is bare, so the reaction energy includes any difference between those sites.", "r²SCAN+rVV10": -0.44, "HSE06-D3(BJ)": -0.24, "rev-vdW-DF2": -0.41, "RPBE": -0.18, "ωB97M-V": -0.3}], "agreement": {"margin": 0.03, "all methods but RPBE": {"on_each_member's_sign": {"agree": 2, "disagree": 0}, "on_each_pair's_order": {"agree": 1, "disagree": 0}}, "all methods": {"on_each_member's_sign": {"agree": 2, "disagree": 0}, "on_each_pair's_order": {"agree": 1, "disagree": 0}}, "HSE06-D3(BJ) against r²SCAN+rVV10": {"on_each_member's_sign": {"agree": 2, "disagree": 0}, "on_each_pair's_order": {"agree": 1, "disagree": 0}, "mean_difference": 0.23, "mean_absolute_difference_as_percent_of_the_mean_size": 54.8, "mean_absolute_difference_in_changes_between_members_as_percent_of_their_mean_size": 150.0}, "rev-vdW-DF2 against r²SCAN+rVV10": {"on_each_member's_sign": {"agree": 2, "disagree": 0}, "on_each_pair's_order": {"agree": 1, "disagree": 0}, "mean_difference": 0.045, "mean_absolute_difference_as_percent_of_the_mean_size": 10.7, "mean_absolute_difference_in_changes_between_members_as_percent_of_their_mean_size": 75.0}, "RPBE against r²SCAN+rVV10": {"on_each_member's_sign": {"agree": 2, "disagree": 0}, "on_each_pair's_order": {"agree": 1, "disagree": 0}, "mean_difference": 0.27, "mean_absolute_difference_as_percent_of_the_mean_size": 64.3, "mean_absolute_difference_in_changes_between_members_as_percent_of_their_mean_size": 50.0}}}]}